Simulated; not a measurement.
{"property": "the formation energy and dipole of a step, from a vicinal face", "crystal": "bcc W", "terrace": "(211)", "step": "the step along [01-1] (that of faces tilted towards (111))", "vicinal_face": "(533)", "PBEsol_sizes_ang": {"terraces' width": 14.58, "step's period": 4.46, "step's height": 1.29}, "series": ["The step along [01-1] (that of faces tilted towards (111)) on W(211), by the terraces' width", "The step along [01-1] (that of faces tilted towards (111)) between (211) terraces, on the (533) faces of bcc crystals, by the crystal"], "method": "Plane-wave PAW DFT in VASP 6.6.1, in r²SCAN+rVV10, PBEsol, RPBE and LDA, with the dataset W_sv (made for PBE), a cutoff of 400 eV and 0.3 eV of first-order Methfessel–Paxton smearing, from which the energies are extrapolated to none. In rVV10, b is 11.95. PBEsol relaxed the atoms, keeping their symmetry, until no force passed 0.005 eV/Å, with rough real-space projectors and 11 k-points in the whole zone. Each method's energy is a single point on that structure, stretched to the method's own bulk lattice, on 64 k-points in PBEsol and as dense a mesh in the others. Each slab's energy includes a small correction for the truncation of its Ewald sum. The runs have no spin. There is no spin–orbit, zero-point or thermal term. No reconstruction was tried, though some real faces and edges have one.", "definitions": "A vicinal face is a regular staircase of terraces and steps, each one layer high. The step's energy is the face's energy less that of its terraces, for each period or length of step, so it includes the steps' interaction at this spacing. The terraces' part is read from a straight line through the energies of relaxed flat slabs of 6 to 20 layers, whose single points have 910 k-points, at as many W atoms for the area projected on the terrace. That fit, and the mean that gives the terrace's work function, weight the thicker slabs more. No rotation maps this terrace onto itself, so of two steps that descend opposite ways along its mirror line, only the sum of the energies is free of convention. Each one's own depends on our counting the terraces' area by perpendicular projection. The dipole is the fall in the work function from the flat terrace's, times the face's area for each period of step and the vacuum's permittivity, and is positive with its positive end outward. Each slab was cut from the bulk crystal with a centre of inversion, so that its two faces are alike, and no atom is held. Lengths are in Å, and atoms are listed from the outermost in. Neighbours are those within 3.28 Å as cut. An atom's move and the mean change in its distances to them are from the slab as cut. Its d centre is the mean energy of its filled d states, relative to the Fermi level.", "known_errors": "This method missed our check against 13 measured step energies, some of which are free energies at high temperature. r²SCAN+rVV10's median error was 17% (PBEsol 11%, LDA 14%, RPBE 41%), within our mark of 20%, but only 61% of clearly different pairs came in the right order, where we asked for 80%. Its eight values on Cu, Ag, Pt and Pb were all within 20%, and two on TiN(100) within 31%. On Nb(110) it was five times the measured value, whose surface probably held oxygen. Its dipoles were 28% under the measured one on Cu(111), and 76% under on Pt(111). In PBEsol tests, steps' energies on Cu(111), Cu(100), Ru(0001), Mo(110) and Ir(111) stayed within ±1.5% in slabs 16 to 24 Å thick. Al's were up to 17% higher at 18 Å than at 24 Å with a denser k-mesh and wider smearing, and their dipoles were up to 3.5 times as large, or of the other sign. From 24 to 36 Å, four of Al's then stayed within ±3%, though their dipoles still moved by 10 to 28%. One on Ir(110) varied by ±9% from 18 to 30 Å, one on Pb(100) by ±10% from 18 to 24 Å, and one on Pb(111) by ±13% from 18 to 36 Å. On wide terraces of Cu and Ag, a k-mesh 1.7 times as dense each way moved them by 1 to 3%. Relaxing in each method moved those on Cu, Ru, Mo and TiN(100) by at most 0.5%. None of 13 steps found a lower structure when shaken in a cell twice as long.", "step_energy_meV_per_period": {"r²SCAN+rVV10": 438, "PBEsol": 405, "RPBE": 368, "LDA": 408}, "step_energy_meV_per_ang": {"r²SCAN+rVV10": 97.8, "PBEsol": 90.6, "RPBE": 81.3, "LDA": 91.8}, "agreement": "The methods agree on its sign, and their range is 17% of their mean.", "changes_in_PBEsol's_energy_per_period_in_numerical_checks": {"a slab about 13 Å thick in place of 18": "+123 meV (30%)", "a k-mesh about 1.25 times as coarse each way": "+4 meV (1%)", "the two flat slabs of the nearest thicknesses in place of the line through all": "-3 meV (1%)"}, "trial_with_spin": "In r²SCAN+rVV10, on the relaxation's k-mesh and begun with 1 μB on each transition-metal atom, the thinner slab kept up to 0.16 μB on an atom, and changed in energy by -18 meV for each period of step, with its terrace and all that lies beneath.", "vicinal_face's_surface_energy_J_per_m2": {"r²SCAN+rVV10": 4.184, "PBEsol": 3.894, "RPBE": 3.365, "LDA": 3.95}, "vicinal_face's_work_function_eV": {"r²SCAN+rVV10": 4.36, "PBEsol": 4.32, "RPBE": 4.1, "LDA": 4.51}, "step_dipole_debye_per_period": {"r²SCAN+rVV10": 0.167, "PBEsol": 0.164, "RPBE": 0.158, "LDA": 0.16}, "change_in_PBEsol's_dipole_on_the_thinner_slab": "-0.047 debye (29%)", "in_PBEsol": {"missing_neighbours_per_period_beyond_the_terraces'": 1.33, "estimate_from_the_terrace's_energy_and_square_roots_of_neighbour_counts_meV_per_period": 545, "fall_in_the_step's_energy_by_relaxation_meV_per_period": 162, "slab": {"face": "(533)", "atoms": {"W": 74}, "thickness_in_the_terrace's_layers": 13.9, "cell_ang": [[4.464, 0.0, 0.0], [2.232, 14.636, 0.0], [0.0, 0.0, 29.6]], "upper_face's_atoms_that_lack_neighbours": ["W at 4.46 11.47 23.32; 7 neighbours; moved by +0.00 -0.10 -0.26; bonds -4.4%; d centre -2.14 eV", "W at 4.46 8.78 23.15; 8 neighbours; moved by +0.00 -0.07 -0.19; bonds -3.0%; d centre -2.28 eV", "W at 4.46 6.10 22.93; 8 neighbours; moved by +0.00 -0.03 -0.18; bonds -2.9%; d centre -2.25 eV", "W at 4.46 3.39 22.69; 8 neighbours; moved by +0.00 -0.02 -0.17; bonds -2.7%; d centre -2.24 eV", "W at 4.46 0.65 22.48; 8 neighbours; moved by +0.00 -0.03 -0.15; bonds -2.9%; d centre -2.23 eV", "W at 2.23 12.56 22.32; 10 neighbours; moved by +0.00 -0.04 -0.06; bonds -1.5%; d centre -2.58 eV", "W at 2.23 9.85 22.14; 12 neighbours; moved by +0.00 -0.03 +0.00; bonds -1.2%; d centre -2.77 eV", "W at 2.23 7.14 21.92; 12 neighbours; moved by +0.00 -0.01 +0.02; bonds -1.0%; d centre -2.70 eV", "W at 2.23 4.42 21.67; 12 neighbours; moved by +0.00 +0.00 +0.01; bonds -1.0%; d centre -2.75 eV", "W at 2.23 1.71 21.45; 12 neighbours; moved by +0.00 +0.01 +0.03; bonds -1.0%; d centre -2.72 eV", "W at 4.46 13.66 21.31; 13 neighbours; moved by +0.00 +0.05 +0.13; bonds -0.5%; d centre -2.81 eV"]}}, "terrace's_surface_energy_J_per_m2": {"r²SCAN+rVV10": 4.093, "PBEsol": 3.81, "RPBE": 3.29, "LDA": 3.864}, "terrace's_work_function_eV": {"r²SCAN+rVV10": 4.45, "PBEsol": 4.42, "RPBE": 4.19, "LDA": 4.61}, "bulk_lattices_ang": {"r²SCAN+rVV10": {"a": 3.168}, "PBEsol": {"a": 3.156}, "RPBE": {"a": 3.198}, "LDA": {"a": 3.142}}, "doubts": ["Some of these results are doubtful; see the notes after them."], "notes_on_the_results": {"doubts": ["A numerical check moves PBEsol's 405 meV by 123 meV, so the values may be off by about as much.", "In r²SCAN+rVV10, spin lowers the thinner slab by 18 meV for each period of step, so that method's values, which are without spin, aren't of its lowest state. The other methods weren't tried with spin.", "The thinner slab moves PBEsol's dipole of 0.164 debye by 0.047, so the dipoles are only rough."]}, "run_times": ["r²SCAN+rVV10 fit of a bulk lattice, in VASP (1 atoms): 93 s on 16 vCPUs (AMD EPYC).", "PBEsol fit of a bulk lattice, in VASP (1 atoms): 35 s on 16 vCPUs (AMD EPYC).", "RPBE fit of a bulk lattice, in VASP (1 atoms): 32 s on 16 vCPUs (AMD EPYC).", "LDA fit of a bulk lattice, in VASP (1 atoms): 31 s on 16 vCPUs (AMD EPYC).", "PBEsol relaxation of a slab, in VASP, 2 runs (54 to 74 atoms): 1,523 to 2,967 s each on 32 vCPUs (AMD EPYC).", "r²SCAN+rVV10 single point of a slab, in VASP, 3 runs (54 to 74 atoms): 698 to 11,144 s each on 32 vCPUs (AMD EPYC, Intel Xeon).", "PBEsol relaxation of a slab, in VASP, 15 runs (6 to 20 atoms): 244 to 3,998 s each on 16 vCPUs (AMD EPYC, Intel Xeon).", "r²SCAN+rVV10 single point of a slab, in VASP, 15 runs (6 to 20 atoms): 599 to 5,582 s each on 16 vCPUs (AMD EPYC).", "PBEsol single point of a slab, in VASP, 3 runs (54 to 74 atoms): 2,718 to 5,220 s each on 32 vCPUs (AMD EPYC).", "PBEsol single point of a slab, in VASP, 15 runs (6 to 20 atoms): 238 to 2,689 s each on 16 vCPUs (AMD EPYC).", "RPBE single point of a slab, in VASP (74 atoms): 4,777 s on 32 vCPUs (AMD EPYC).", "RPBE single point of a slab, in VASP, 15 runs (6 to 20 atoms): 147 to 3,346 s each on 16 vCPUs (AMD EPYC, Intel Xeon).", "LDA single point of a slab, in VASP (74 atoms): 4,394 s on 32 vCPUs (AMD EPYC).", "LDA single point of a slab, in VASP, 19 runs (6 to 20 atoms): 195 to 3,162 s each on 16 vCPUs (AMD EPYC, Intel Xeon)."]}